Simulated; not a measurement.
{"formula": "Ba2Cr7O14", "space_group": "R-3m", "property": "orbital make-up of the electronic states", "method": {"name": "r²SCAN+U (U = 1 eV on Cr), with Löwdin's projections of the states", "program": "our DFT code", "known_error": "In our tests on eleven compounds of Cr to Ni, VASP's U, which acts on other orbitals than our DFT code's, gave the d states 1 to 9 points more of the valence edge, in one made the lowest empty state another band's, and moved the d states' centre up by up to 0.4 eV and the anion's p down by up to 0.6 in the five where those were compared, while another choice of orbitals often changes a share by 10 to 60% of itself."}, "notes": ["Our DFT code projects the states on free atoms' orbitals, made orthogonal by Löwdin's method, and our own script averages over energy, so counts and shares are approximate.", "A shell's centre is the mean energy of the middle 80% of its filled states, over all its element's atoms, and its marks are the means around their 10% and 90% points. Its count includes its share of the bonds, so a formally empty shell has one too.", "What a shell has below the lowest energy that is counted, as in the 2s bands of N, O and F, is left out, so its count can be short.", "Energies are from the Fermi level, and states are counted down to −12 eV, or −17 for Ba 5p. A shell may have gaps between its marks, so its centre is a mean and needn't be a level. Weight in a distant band can pull a mark far out, and the centre too.", "The U lowers the filled states of the shell that it acts on and raises the empty ones, so these figures depend on its size.", "Densities of states are of both spins, and are converged to about 5%, except beside narrow peaks and in dips. Those at the Fermi level are averaged over about 0.1 eV, so beside a steep edge they take in its tail.", "The rest of the states lies in shells that aren't named, such as most elements' outer s, or in no orbital, as between the atoms. Most metals' empty p shells aren't projected on, so their neighbours' counts and shares take in part of that weight.", "The empty d shell of Ba is projected on for the shares, and not for the counts.", "The d shell of Ba is wide enough to take in part of the neighbours' states, so its weight at the Fermi level can be too high.", "These states are calculated without spin–orbit coupling, which would split Ba 5p.", "The remaining notes are on the crystal's structure and ground state.", "r²SCAN+U can choose the wrong magnetic order, or give one to a crystal that really has none."], "caution": "The crystal's structure or ground state is in some doubt; see the notes after the results.", "values": {"filled_shells": {"Ba 5p": {"electrons_per_atom": 5.9, "centre_eV": -11.97, "lower_mark_eV": -12.2, "upper_mark_eV": -10.8}, "Cr 3d": {"electrons_per_atom": 4.0, "centre_eV": -3.28, "lower_mark_eV": -6.1, "upper_mark_eV": -0.8}, "O 2p": {"electrons_per_atom": 5.0, "centre_eV": -4.09, "lower_mark_eV": -6.2, "upper_mark_eV": -1.8}}, "states_at_the_fermi_level_per_eV_per_atom": 0.13, "mean_states_per_eV_per_atom_in_ranges_from_the_fermi_level": {"−1.5 to 0 eV": 0.4, "−0.3 to 0 eV": 0.15, "0 to 0.3 eV": 0.14, "0 to 1.5 eV": 0.053}, "shares_at_the_fermi_level_percent": {"Cr 3d": 53, "O 2p": 41, "Ba 5d": 1, "the rest": 5}, "states_at_the_fermi_level_per_eV_per_atom_of_its_element": {"Ba 5d": 0.015, "Cr 3d": 0.22, "O 2p": 0.086}}, "structure": {"cell": {"a": 5.783, "c": 27.567}, "sites": [["Ba", "6c", 0, 0, 0.29], ["Cr", "6c", 0, 0, 0.062], ["Cr", "6c", 0, 0, 0.4273], ["Cr", "9d", 0.5, 0, 0.5], ["O", "6c", 0, 0, 0.1291], ["O", "18h", 0.1599, 0.8401, 0.2052], ["O", "18h", 0.1627, 0.8373, 0.6184]], "relaxed_in": "r²SCAN+U (U = 1 eV on Cr)", "starting_structure": "a calculated one from the Materials Project"}, "ground_state": {"method": "r²SCAN+U", "program": "our DFT code", "energy_above_hull_meV_per_atom": 33, "magnetic_order": "ferromagnetic", "kind_of_order_is_decided_in_this_method": false}, "notes_on_the_results": {"notes": ["Within 1.5 eV of the Fermi level the density of states, per eV and atom and averaged over about 0.1 eV, is highest (0.64) at −1.25 eV. It stays above half of that from −2.33 to −0.53 eV, which reaches beyond those 1.5 eV. Unaveraged, it is under 0.002, as in a gap or a very light band, from about +0.28 to +1.32 eV.", "The remaining notes are on the crystal's structure and ground state.", "The magnetic order is undecided, since the lowest states are too close to rank with confidence.", "The electrons with a U may settle in several states, and this is the lowest that a search found in this cell.", "The ground state's Fermi level lies about 0.3 eV below a gap of about 1.1 eV, with 1 hole between them for every 23 atoms.", "The crystal comes out as a metal with its U, which suits insulators: a U favours moments, and an order of charges or orbitals that would open a gap can be missed."]}, "run_times": {"this_property": ["Our DFT code, r²SCAN+U single point with density of states, 2 runs (23 atoms, 7×7×7 k-mesh, 13×13×13 k-mesh for the density of states, spin-polarised): 71 to 84 s each on 16 vCPUs (AMD EPYC).", "Of these, the runs added for the analysis of the shells (methods run: r²SCAN+U) used 22 vCPU-minutes.", "Of these, the runs added for the analysis of the Fermi level (methods run: r²SCAN+U) used 19 vCPU-minutes.", "A calculation may also rest on runs that weren't added for it."]}}